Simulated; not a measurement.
{"formula": "NiMn5Br12", "space_group": "C2/m", "property": "magnetic ground state among collinear orders", "method": {"name": "r²SCAN+U+rVV10 (U = 2.4 eV on Ni and 1.7 eV on Mn)", "program": "dft", "known_error": "On oxides and halides with a U in our tests, it told rightly whether a magnet has a net moment or is an antiferromagnet in 158 of 184, missed measured ordered moments by 0.3 μB on average, and gave an order to 10 of 11 that really have none. Its competing phases and elements may have used any of our builds. Put on one zero, their energies agreed within 0.13 meV per atom in nine of ten, but about one magnetic run in fifty ended in another state."}, "notes": ["The moments are spins alone, and a site's is that within a sphere whose radius is about 0.4 of its atom's shortest bond.", "A label such as Mn1 counts that element's sites, in the structure's order.", "In our tests on five chlorides and bromides, the gap in r²SCAN with a U was up to 1.5 eV too narrow."], "caution": "Some of these results are doubtful; see the notes after them.", "structure": {"cell": {"a": 6.628, "b": 11.48, "c": 12.668, "beta": 100.04}, "sites": [["Ni", "2a", 0, 0, 0], ["Mn", "2d", 0, 0.5, 0.5], ["Mn", "4g", 0, 0.3333, 0], ["Mn", "4h", 0, 0.1669, 0.5], ["Br", "4i", 0.1262, 0, 0.3778], ["Br", "4i", 0.2802, 0, 0.8818], ["Br", "8j", 0.1992, 0.1598, 0.1182], ["Br", "8j", 0.1255, 0.3332, 0.3769]], "relaxed_in": "r²SCAN+U+rVV10 (U = 2.4 eV on Ni and 1.7 eV on Mn)", "starting_structure": "a guess, made by putting other elements into another crystal's structure, and relaxing or resizing it with learned potentials"}, "values": {"magnetic_order": "ferrimagnetic", "kind_of_order_is_decided_in_this_method": false, "net_moment_μB_per_formula_unit": 13.0, "magnetisation_T": 0.32, "site_moments_μB": {"Ni": -1.64, "Mn1": 4.56, "Mn2": [4.56, -4.56], "Mn3": 4.56, "Br1": 0.07, "Br2": -0.04, "Br3": -0.04, "Br4": 0.07}, "list_of_orders": [{"order": "the ground state's order (spins opposed in none of the Mn3–Mn3 pairs at 3.83 Å, half of the Mn2–Ni pairs at 3.83 Å and half of the Mn2–Mn3 pairs at 6.62 Å)", "energy_meV_per_magnetic_atom": -1.7}, {"order": "spins opposed in none of the Mn3–Mn3 pairs at 3.83 Å, all of the Mn2–Ni pairs at 3.83 Å and half of the Mn2–Mn3 pairs at 6.62 Å", "energy_meV_per_magnetic_atom": -1.6}, {"order": "Mn opposed to Ni (spins opposed in none of the Mn3–Mn3 pairs at 3.83 Å, all of the Mn2–Ni pairs at 3.83 Å and none of the Mn2–Mn3 pairs at 6.62 Å)", "energy_meV_per_magnetic_atom": -1.6}, {"order": "spins opposed in all of the Mn3–Mn3 pairs at 3.83 Å, all of the Mn2–Ni pairs at 3.83 Å and half of the Mn2–Mn3 pairs at 6.62 Å", "energy_meV_per_magnetic_atom": -1.1}, {"order": "parallel spins", "energy_meV_per_magnetic_atom": 0}]}, "ground_state": {"method": "r²SCAN+U+rVV10", "program": "dft", "energy_above_hull_meV_per_atom": 5}, "notes_on_the_results": {"notes": ["By their coarse meshes of k-points, the list's energies can be several meV off.", "The magnetic order is undecided, since the lowest states are too close to rank with confidence. One of them has a net moment of 23.0 μB per formula unit, and the values are for another. Spins are opposed in all of the Mn2–Mn2 pairs at 3.83 Å and in half of the Mn2–Ni pairs at 3.83 Å.", "This is the lowest state found from 51 collinear starts. The list's distances and energies, per Ni or Mn atom, are from rougher runs with fewer k-points, on the structure relaxed from parallel spins. With the two compared states relaxed and with the full k-points, this state lies 1.7 meV per Ni or Mn atom below parallel spins. In the rougher runs, an opposed order at −1.4 meV per Ni or Mn atom has a gap in r²SCAN+U+rVV10 that is 0.18 eV wider than parallel spins'. The list leaves out further states, from −1.5 up."]}}